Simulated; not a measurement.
{"formula": "Mn3Zn", "space_group": "P4/mmm", "property": "optical response and colour of a metal", "method": {"name": "r²SCAN", "program": "dft", "known_error": "In our tests on 21 metals, its reflectance near 633 nm missed the measured one by 4 percentage points in the median, but by 19 to 28 in copper, TiN and AuAl₂, and in an earlier test by 38 in VN."}, "notes": ["The spectrum is that of independent particles, without local fields or spin–orbit coupling. The free electrons' damping isn't calculated, but taken as 0.1 eV. The transitions between bands are smeared by 0.1 eV, and their lifetimes, which would smooth peaks and dips, are left out.", "A reflectance is a flat surface's at normal incidence, and the colour is that of its mirror reflection in daylight. They and ε are means over polarisations. The film is free-standing and has that mean ε, and the sunlight is AM1.5G. The sphere is far smaller than the wavelength, and a value for a range is a mean over photon energy.", "These are the figures of the magnetic order that is given, and can change much with that order. The plasma energy and colour can be far off if the moments are false.", "The lowest plasmon is taken as the first energy at which ε₁ rises through zero with an ε₂ under 2, or under 5 if that zero is sharp. The strongest peak of energy loss can lie far higher. Over 8 eV ε₁ often grazes zero, so the plasmon can be many eV wide, and another zero could have counted. Its energy hasn't been tested against measurement.", "The remaining notes are on the crystal's structure and ground state.", "r²SCAN can give a metal moments that are too large, or that the real one lacks, and can choose the wrong order.", "r²SCAN's large moments on Mn made several metals' volumes over 5% too large in our tests."], "caution": "The crystal's structure or ground state is in some doubt; see the notes after the results.", "structure": {"cell": {"a": 3.094, "c": 6.058}, "sites": [["Mn", "1a", 0, 0, 0], ["Mn", "2h", 0.5, 0.5, 0.2509], ["Zn", "1b", 0, 0, 0.5]], "relaxed_in": "r²SCAN", "starting_structure": "a calculated one from the Alexandria database"}, "values": {"unscreened_plasma_energy_of_free_electrons_eV": 4.81, "least_unscreened_plasma_energy_over_polarisations_eV": 4.11, "polarisation_of_plasmon_and_onset": "across c", "lowest_plasmon_eV": 13.96, "interband_onset_eV": null, "reflectance_percent": {"450 nm": 43, "550 nm": 43, "633 nm": 46, "650 nm": 47}, "permittivity_at_633_nm": {"ε1": 0.04, "ε2": 13}, "interband_ε2": {"0.5 eV": 50, "0.75 eV": 40, "1 eV": 25, "1.25 eV": 17, "1.5 eV": 15, "2 eV": 12, "3 eV": 10, "5 eV": 9.1}, "colour_CIELAB": {"L*": 72, "a*": 2, "b*": 1, "C*": 2}, "sunlight_absorbed_by_an_opaque_piece_percent": 45, "daylight_through_a_10_nm_film_percent": 35, "width_of_hyperbolic_range_eV": 0.0, "absorption_of_a_small_sphere_in_water_um2_per_um3": {"400 to 700 nm": 19, "700 to 1350 nm": 7.9}, "mean_interband_ε2_from_800_to_2500_nm": 28}, "ground_state": {"method": "r²SCAN", "program": "dft", "energy_above_hull_meV_per_atom": 5, "magnetic_order": "ferrimagnetic"}, "notes_on_the_results": {"notes": ["The free electrons' plasma energy is 4.81 eV (5.1 across c and 4.1 along c). The plasmon is given for light polarised across c, where the crystal conducts best. That polarisation's ε₁ first rises through zero at 1.85 eV, but with an ε₂ of 14 that is too damped to count as a plasmon. The lowest zero that is sharp, or has little loss, is the plasmon at 13.96 eV.", "Up to 8 eV, the mean ε₂ of the transitions between bands has local peaks of 50 at 0.6 eV and 7.5 at 6.4 eV. For light polarised across c, the ε₂ of the transitions between bands is already over 1 at 0.3 eV, the lowest energy that is looked at, so no onset is given. A clear window, in which it stays under 1 just above the plasmon, is looked for only where the plasmon lies under 5 eV.", "At 633 nm, by axis, ε is 0.20 + 14i across c and −0.29 + 11i along c. Depending on the polarisation, it reflects 47% across c and 45% along c, a contrast of 3 points by the unrounded values.", "The absorption of a small sphere of it in water has no strong, clear peak between 0.5 and 5 eV, but rises to 58 μm² per μm³ by 5 eV. The sphere's plasmon needs ε₁ near −3.5 and a small ε₂.", "From 3.98 eV to 4.71 eV, ε₁ is negative for one polarisation and positive for another, and that is the widest of several such stretches. But to count as hyperbolic it has to be larger in size than ε₂ in both, and no such range is 0.05 eV wide. Within that stretch it comes nearest at 4.63 eV, where ε is −1.2 + 11i across c and 1.2 + 12i along c.", "The remaining notes are on the crystal's structure and ground state.", "The crystal's relaxation moved far from the starting structure."]}, "run_times": {"this_property": ["r²SCAN single point with independent-particle optics (4 atoms, 3,584 k-points, 1,792-point k-mesh for the optics, 66 bands, k·p interpolation between the k-points, spin-polarised): 84 s on 4 vCPUs (AMD EPYC)."]}}